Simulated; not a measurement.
{"material": "In₀.₁₈₇₅Ga₀.₈₁₂₅N/GaN on In₀.₃₇₅Al₀.₆₂₅N(10−10)", "family": "junctions of wurtzite nitrides and oxides", "design": {"substrate": "In0.375Al0.625N", "face": "10-10", "first": "In0.1875Ga0.8125N", "second": "GaN"}, "junction": "In₀.₁₈₇₅Ga₀.₈₁₂₅N/GaN on In₀.₃₇₅Al₀.₆₂₅N(10−10)", "substrate": "In0.375Al0.625N", "face": "10-10", "method": "VASP. Each layer is strained to the substrate's lattice and relaxed in r²SCAN+rVV10. Its band edges are HSE06's, plus the shift that spin–orbit coupling gives the valence edge in r²SCAN. A superlattice of the two, relaxed in r²SCAN, lines them up. An alloy's conduction edge is the centre of its lowest unfolded valley.", "check_against_measurements": {"summary": "Against ten measured wurtzite junctions, all with GaN or ZnO as one side, changes in the barrier for holes were worse than predicting none. That comes from ScAlN on GaN, which missed a second-hand value (Jin et al., 2020, as quoted by Lonergan et al., 2026) by 0.79 eV. Our DFT code gives the same barrier within 0.01, and the cause is unchecked. Scandium was left out of these rules after that was seen. The other nine missed by 0.07 on average, where their measured barriers average only 0.11 and none is over 0.25, so they miss the bar too. Of four barriers for electrons, two came out at about half the measured value, and one at over twice it. Larger barriers are unchecked, and the gaps weren't scored.", "properties": {"barrier for electrons": {"bar": "missed, with only four measured junctions against the six needed, which were 0.18 eV off on barriers that average 0.33", "least_change_taken_as_resolved": "0.35 eV"}, "barrier for holes": {"bar": "missed, with an error in a change of 0.25 eV, or 0.09 without one junction with scandium, where predicting no change has 0.17 and the bar is half of that", "least_change_taken_as_resolved": "0.35 eV"}}, "failed": {"barrier for holes, counting one junction with scandium, which was then left out of the family": "an error in a change of 0.25 eV, against a bar of 0.09 and 0.17 for predicting no change"}}, "limits": "The atoms are at rest and the interfaces abrupt. Each layer is taken as coherent and uniform, whether or not it could be grown so. This method's gaps are mostly too small, by up to about 0.3 eV in cubic III–V compounds, 0.5 in cubic II–VI ones and 0.9 in ZnO, so it can close a narrow gap that is really open. An alloy's small cell can split its top valence bands without any strain, which lifts its valence edge. The small cell also mixes the valleys, so the conduction edge can lie 0.3 eV above the cell's lowest level, and is then uncertain by about 0.1. ", "definition": "A barrier is the step in energy that a carrier meets in passing from the first layer into the second, as the mean of the superlattice's two interfaces. For electrons it is the second layer's conduction edge less the first's, and for holes the first layer's valence edge less the second's.", "barriers_eV": {"HSE06": {"electrons": 0.389, "holes": 0.051}, "HSE06 with spin–orbit coupling": {"electrons": 0.389, "holes": 0.049}}, "alignment_as_calculated": "of type I, with both carriers in the first layer, though its smaller barrier is near enough to zero for the method's error to change the type", "first_layer": {"material": "In0.1875Ga0.8125N", "cell": "one special quasirandom structure of 32 atoms", "unstrained_a_by_Vegards_law_A": 3.25, "mean_strain_in_plane_percent": -0.04, "strain_along_growth_axis_percent": 0.02, "mean_tensile_stress_in_plane_GPa": -0.4, "mean_bond_lengths_A": {"Ga–N": 1.961, "In–N": 2.107}, "band_gap_eV": {"HSE06": 2.441, "HSE06 with spin–orbit coupling": 2.445}, "HSE06_valleys_above_conduction_edge_eV": {"Γ": [0.0], "U": [2.57, 2.52, 2.57], "M": [3.49, 3.42, 3.49], "K": [3.67]}, "r2SCAN_splitting_of_top_two_valence_bands_by_strain_and_the_cells_low_symmetry_eV": 0.042, "structure_before_relaxing": {"cell_A": [[10.498, 0.0, 0.0], [0.0, 6.534, 0.0], [0.0, -3.267, 5.631]], "symbols": ["In", "N", "Ga", "N", "Ga", "N", "Ga", "N", "In", "N", "Ga", "N", "Ga", "N", "In", "N", "Ga", "N", "Ga", "N", "Ga", "N", "Ga", "N", "Ga", "N", "Ga", "N", "Ga", "N", "Ga", "N"], "positions_A": [[1.312, 0.0, 1.877], [3.281, 0.0, 1.877], [3.937, 1.634, 0.938], [0.656, 1.634, 0.938], [1.312, -1.634, 4.692], [3.281, -1.634, 4.692], [3.937, 0.0, 3.754], [0.656, 0.0, 3.754], [1.312, 3.267, 1.877], [3.281, 3.267, 1.877], [3.937, 4.9, 0.938], [0.656, 4.9, 0.938], [1.312, 1.634, 4.692], [3.281, 1.634, 4.692], [3.937, 3.267, 3.754], [0.656, 3.267, 3.754], [6.561, 0.0, 1.877], [8.53, 0.0, 1.877], [9.186, 1.634, 0.938], [5.905, 1.634, 0.938], [6.561, -1.634, 4.692], [8.53, -1.634, 4.692], [9.186, 0.0, 3.754], [5.905, 0.0, 3.754], [6.561, 3.267, 1.877], [8.53, 3.267, 1.877], [9.186, 4.9, 0.938], [5.905, 4.9, 0.938], [6.561, 1.634, 4.692], [8.53, 1.634, 4.692], [9.186, 3.267, 3.754], [5.905, 3.267, 3.754]]}, "structure_after_relaxing": {"cell_A": [[10.498, 0.0, 0.0], [0.0, 6.534, 0.0], [0.0, -3.267, 5.63]], "symbols": ["In", "N", "Ga", "N", "Ga", "N", "Ga", "N", "In", "N", "Ga", "N", "Ga", "N", "In", "N", "Ga", "N", "Ga", "N", "Ga", "N", "Ga", "N", "Ga", "N", "Ga", "N", "Ga", "N", "Ga", "N"], "positions_A": [[1.328, -0.0, 1.873], [3.47, 0.0, 1.872], [4.005, 1.646, 0.918], [0.523, 1.619, 0.833], [1.249, -1.616, 4.708], [3.221, -1.532, 4.756], [3.951, 0.0, 3.788], [0.592, 0.0, 3.853], [1.277, 3.267, 1.855], [3.402, 3.267, 1.764], [4.005, 4.888, 0.918], [0.523, 4.915, 0.833], [1.249, 1.616, 4.708], [3.221, 1.532, 4.756], [3.953, 3.267, 3.79], [0.62, 3.267, 3.868], [6.544, 0.0, 1.882], [8.508, -0.0, 1.884], [9.108, 1.626, 0.923], [5.964, 1.636, 0.926], [6.595, -1.622, 4.686], [8.529, -1.626, 4.678], [9.146, -0.0, 3.761], [5.921, -0.0, 3.768], [6.594, 3.267, 1.866], [8.551, 3.267, 1.876], [9.108, 4.908, 0.923], [5.964, 4.898, 0.926], [6.595, 1.622, 4.686], [8.529, 1.626, 4.678], [9.148, 3.267, 3.771], [6.077, 3.267, 3.758]]}}, "second_layer": {"material": "GaN", "cell": "four atoms", "unstrained_a_by_Vegards_law_A": 3.182, "mean_strain_in_plane_percent": 1.99, "strain_along_growth_axis_percent": -1.33, "mean_tensile_stress_in_plane_GPa": 7.4, "mean_bond_lengths_A": {"Ga–N": 1.964}, "band_gap_eV": {"HSE06": 2.882, "HSE06 with spin–orbit coupling": 2.883}, "HSE06_valleys_above_conduction_edge_eV": {"Γ": [-0.0], "U": [2.34, 2.16, 2.34], "M": [3.57, 2.86, 3.57], "K": [3.29]}, "r2SCAN_splitting_of_top_two_valence_bands_eV": 0.178, "structure_before_relaxing": {"cell_A": [[5.249, 0.0, 0.0], [0.0, 3.267, 0.0], [0.0, -1.634, 2.723]], "symbols": ["Ga", "N", "Ga", "N"], "positions_A": [[1.312, 0.0, 1.816], [3.281, 0.0, 1.816], [3.937, 1.634, 0.908], [0.656, 1.634, 0.908]]}, "structure_after_relaxing": {"cell_A": [[5.249, 0.0, 0.0], [0.0, 3.267, 0.0], [0.0, -1.634, 2.719]], "symbols": ["Ga", "N", "Ga", "N"], "positions_A": [[1.31, -0.0, 1.807], [3.283, 0.0, 1.791], [3.935, 1.634, 0.912], [0.658, 1.633, 0.928]]}}, "superlattice_before_relaxing": {"cell_A": [[10.498, 0.0, 0.0], [0.0, 6.534, 0.0], [0.0, 0.0, 22.137]], "symbols": ["In", "N", "Ga", "N", "Ga", "N", "Ga", "N", "In", "N", "Ga", "N", "Ga", "N", "In", "N", "Ga", "N", "Ga", "N", "Ga", "N", "Ga", "N", "Ga", "N", "Ga", "N", "Ga", "N", "Ga", "N", "In", "N", "Ga", "N", "Ga", "N", "Ga", "N", "In", "N", "Ga", "N", "Ga", "N", "In", "N", "Ga", "N", "Ga", "N", "Ga", "N", "Ga", "N", "Ga", "N", "Ga", "N", "Ga", "N", "Ga", "N", "Ga", "N", "Ga", "N", "Ga", "N", "Ga", "N", "Ga", "N", "Ga", "N", "Ga", "N", "Ga", "N", "Ga", "N", "Ga", "N", "Ga", "N", "Ga", "N", "Ga", "N", "Ga", "N", "Ga", "N", "Ga", "N", "Ga", "N", "Ga", "N", "Ga", "N", "Ga", "N", "Ga", "N", "Ga", "N", "Ga", "N", "Ga", "N", "Ga", "N", "Ga", "N", "Ga", "N", "Ga", "N", "Ga", "N", "Ga", "N", "Ga", "N", "Ga", "N"], "positions_A": [[1.328, 6.534, 1.873], [3.47, 0.0, 1.872], [4.005, 1.646, 0.918], [0.523, 1.619, 0.833], [1.249, 4.918, 4.708], [3.221, 5.002, 4.756], [3.951, -0.0, 3.788], [0.592, 0.0, 3.853], [1.277, 3.267, 1.855], [3.402, 3.267, 1.764], [4.005, 4.888, 0.918], [0.523, 4.915, 0.833], [1.249, 1.616, 4.708], [3.221, 1.532, 4.756], [3.953, 3.267, 3.79], [0.62, 3.267, 3.868], [6.544, 0.0, 1.882], [8.508, -0.0, 1.884], [9.108, 1.626, 0.923], [5.964, 1.636, 0.926], [6.595, 4.912, 4.686], [8.529, 4.908, 4.678], [9.146, -0.0, 3.761], [5.921, -0.0, 3.768], [6.594, 3.267, 1.866], [8.551, 3.267, 1.876], [9.108, 4.908, 0.923], [5.964, 4.898, 0.926], [6.595, 1.622, 4.686], [8.529, 1.626, 4.678], [9.148, 3.267, 3.771], [6.077, 3.267, 3.758], [1.328, 3.267, 7.503], [3.47, 3.267, 7.503], [4.005, 4.913, 6.549], [0.523, 4.886, 6.463], [1.249, 1.651, 10.339], [3.221, 1.735, 10.386], [3.951, 3.267, 9.418], [0.592, 3.267, 9.483], [1.277, 6.534, 7.486], [3.402, -0.0, 7.395], [4.005, 1.621, 6.549], [0.523, 1.648, 6.463], [1.249, 4.883, 10.339], [3.221, 4.799, 10.386], [3.953, 0.0, 9.42], [0.62, -0.0, 9.498], [6.544, 3.267, 7.512], [8.508, 3.267, 7.515], [9.108, 4.893, 6.554], [5.964, 4.903, 6.556], [6.595, 1.645, 10.317], [8.529, 1.641, 10.308], [9.146, 3.267, 9.392], [5.921, 3.267, 9.399], [6.594, 0.0, 7.497], [8.551, -0.0, 7.507], [9.108, 1.641, 6.554], [5.964, 1.631, 6.556], [6.595, 4.889, 10.317], [8.529, 4.893, 10.308], [9.148, 6.534, 9.402], [6.077, -0.0, 9.388], [1.31, 6.534, 13.068], [3.283, 0.0, 13.051], [3.935, 1.634, 12.172], [0.658, 1.633, 12.189], [1.31, 4.9, 15.787], [3.283, 4.901, 15.771], [3.935, 0.0, 14.891], [0.658, 6.534, 14.908], [1.31, 3.267, 18.506], [3.283, 3.267, 18.49], [3.935, 4.901, 17.611], [0.658, 4.9, 17.627], [1.31, 1.633, 21.226], [3.283, 1.634, 21.209], [3.935, 3.267, 20.33], [0.658, 3.267, 20.346], [1.31, 3.267, 13.068], [3.283, 3.267, 13.051], [3.935, 4.901, 12.172], [0.658, 4.9, 12.189], [1.31, 1.633, 15.787], [3.283, 1.634, 15.771], [3.935, 3.267, 14.891], [0.658, 3.267, 14.908], [1.31, 6.534, 18.506], [3.283, 0.0, 18.49], [3.935, 1.634, 17.611], [0.658, 1.633, 17.627], [1.31, 4.9, 21.226], [3.283, 4.901, 21.209], [3.935, 0.0, 20.33], [0.658, 6.534, 20.346], [6.559, 6.534, 13.068], [8.532, 0.0, 13.051], [9.184, 1.634, 12.172], [5.907, 1.633, 12.189], [6.559, 4.9, 15.787], [8.532, 4.901, 15.771], [9.184, 0.0, 14.891], [5.907, 6.534, 14.908], [6.559, 3.267, 18.506], [8.532, 3.267, 18.49], [9.184, 4.901, 17.611], [5.907, 4.9, 17.627], [6.559, 1.633, 21.226], [8.532, 1.634, 21.209], [9.184, 3.267, 20.33], [5.907, 3.267, 20.346], [6.559, 3.267, 13.068], [8.532, 3.267, 13.051], [9.184, 4.901, 12.172], [5.907, 4.9, 12.189], [6.559, 1.633, 15.787], [8.532, 1.634, 15.771], [9.184, 3.267, 14.891], [5.907, 3.267, 14.908], [6.559, 6.534, 18.506], [8.532, 0.0, 18.49], [9.184, 1.634, 17.611], [5.907, 1.633, 17.627], [6.559, 4.9, 21.226], [8.532, 4.901, 21.209], [9.184, 0.0, 20.33], [5.907, 6.534, 20.346]]}, "superlattice_after_relaxing": {"cell_A": [[10.498, 0.0, 0.0], [0.0, 6.534, 0.0], [0.0, 0.0, 22.137]], "symbols": ["In", "N", "Ga", "N", "Ga", "N", "Ga", "N", "In", "N", "Ga", "N", "Ga", "N", "In", "N", "Ga", "N", "Ga", "N", "Ga", "N", "Ga", "N", "Ga", "N", "Ga", "N", "Ga", "N", "Ga", "N", "In", "N", "Ga", "N", "Ga", "N", "Ga", "N", "In", "N", "Ga", "N", "Ga", "N", "In", "N", "Ga", "N", "Ga", "N", "Ga", "N", "Ga", "N", "Ga", "N", "Ga", "N", "Ga", "N", "Ga", "N", "Ga", "N", "Ga", "N", "Ga", "N", "Ga", "N", "Ga", "N", "Ga", "N", "Ga", "N", "Ga", "N", "Ga", "N", "Ga", "N", "Ga", "N", "Ga", "N", "Ga", "N", "Ga", "N", "Ga", "N", "Ga", "N", "Ga", "N", "Ga", "N", "Ga", "N", "Ga", "N", "Ga", "N", "Ga", "N", "Ga", "N", "Ga", "N", "Ga", "N", "Ga", "N", "Ga", "N", "Ga", "N", "Ga", "N", "Ga", "N", "Ga", "N", "Ga", "N"], "positions_A": [[1.331, 6.534, 1.865], [3.471, 0.0, 1.892], [4.016, 1.619, 0.914], [0.54, 1.614, 0.791], [1.272, 4.918, 4.72], [3.241, 4.996, 4.753], [3.965, -0.0, 3.796], [0.613, -0.0, 3.858], [1.277, 3.267, 1.835], [3.405, 3.267, 1.719], [4.016, 4.915, 0.914], [0.54, 4.92, 0.791], [1.272, 1.616, 4.72], [3.241, 1.538, 4.753], [3.956, 3.267, 3.759], [0.644, 3.267, 3.866], [6.563, -0.0, 1.916], [8.53, 0.0, 1.909], [9.12, 1.623, 0.941], [5.973, 1.634, 0.979], [6.607, 4.911, 4.696], [8.545, 4.906, 4.688], [9.167, 0.0, 3.78], [5.935, -0.0, 3.791], [6.609, 3.267, 1.893], [8.572, 3.267, 1.895], [9.12, 4.912, 0.941], [5.973, 4.9, 0.979], [6.607, 1.623, 4.696], [8.545, 1.628, 4.688], [9.169, 3.267, 3.784], [6.083, 3.267, 3.775], [1.339, 3.267, 7.54], [3.478, 3.267, 7.494], [4.016, 4.913, 6.547], [0.547, 4.888, 6.484], [1.267, 1.656, 10.394], [3.226, 1.749, 10.36], [3.969, 3.267, 9.398], [0.596, 3.267, 9.533], [1.289, 6.534, 7.529], [3.414, 0.0, 7.401], [4.016, 1.621, 6.547], [0.547, 1.646, 6.483], [1.267, 4.878, 10.394], [3.226, 4.785, 10.36], [3.97, -0.0, 9.43], [0.627, -0.0, 9.559], [6.561, 3.267, 7.502], [8.527, 3.267, 7.51], [9.129, 4.893, 6.558], [5.977, 4.904, 6.559], [6.6, 1.647, 10.297], [8.548, 1.642, 10.297], [9.154, 3.267, 9.384], [5.939, 3.267, 9.379], [6.609, -0.0, 7.49], [8.569, 0.0, 7.505], [9.129, 1.641, 6.558], [5.977, 1.63, 6.559], [6.6, 4.886, 10.297], [8.548, 4.892, 10.297], [9.156, 6.534, 9.399], [6.094, -0.0, 9.374], [1.298, 6.534, 13.077], [3.275, 0.0, 13.031], [3.919, 1.659, 12.174], [0.639, 1.637, 12.226], [1.295, 4.901, 15.779], [3.271, 4.904, 15.772], [3.922, 0.0, 14.881], [0.643, 6.534, 14.908], [1.296, 3.267, 18.476], [3.272, 3.267, 18.495], [3.924, 4.902, 17.612], [0.641, 4.9, 17.608], [1.292, 1.628, 21.17], [3.278, 1.62, 21.228], [3.917, 3.267, 20.346], [0.65, 3.267, 20.301], [1.297, 3.267, 13.091], [3.269, 3.267, 13.084], [3.919, 4.875, 12.174], [0.639, 4.897, 12.226], [1.295, 1.633, 15.779], [3.271, 1.63, 15.772], [3.926, 3.267, 14.907], [0.639, 3.267, 14.916], [1.296, 6.534, 18.472], [3.271, 0.0, 18.486], [3.924, 1.633, 17.612], [0.641, 1.634, 17.608], [1.292, 4.906, 21.17], [3.278, 4.915, 21.228], [3.922, 0.0, 20.326], [0.646, 6.534, 20.291], [6.542, 6.534, 13.033], [8.514, 0.0, 13.028], [9.172, 1.637, 12.154], [5.896, 1.636, 12.135], [6.546, 4.902, 15.777], [8.516, 4.902, 15.763], [9.167, 0.0, 14.877], [5.895, 6.534, 14.883], [6.543, 3.267, 18.516], [8.516, 3.267, 18.496], [9.166, 4.9, 17.608], [5.896, 4.9, 17.624], [6.553, 1.632, 21.244], [8.508, 1.632, 21.222], [9.174, 3.267, 20.341], [5.889, 3.267, 20.365], [6.544, 3.267, 13.04], [8.514, 3.267, 13.035], [9.172, 4.898, 12.154], [5.896, 4.898, 12.135], [6.546, 1.632, 15.777], [8.516, 1.632, 15.763], [9.165, 3.267, 14.882], [5.897, 3.267, 14.889], [6.546, 6.534, 18.513], [8.516, 0.0, 18.493], [9.166, 1.634, 17.608], [5.896, 1.633, 17.624], [6.553, 4.902, 21.244], [8.508, 4.902, 21.222], [9.173, 0.0, 20.336], [5.892, 6.534, 20.36]]}, "run_times": ["r²SCAN+rVV10 relaxation of a strained layer in VASP, 2 runs (4 to 32 atoms): 150 to 2,263 s each on 16 vCPUs (AMD EPYC).", "r²SCAN and HSE06 levels of a strained layer in VASP, 2 runs (4 to 32 atoms): 377 to 4,345 s each on 16 vCPUs (AMD EPYC, Intel Xeon).", "r²SCAN levels of a strained layer, without and with spin–orbit coupling, in VASP, 2 runs (4 to 32 atoms): 68 to 1,083 s each on 16 vCPUs (AMD EPYC, Intel Xeon).", "r²SCAN relaxation of the superlattice in VASP (128 atoms): 2,662 s on 60 vCPUs (AMD EPYC)."]}